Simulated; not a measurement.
{"formula": "TiMn4Sn", "space_group": "F-43m", "property": "plasma frequency and Fermi velocity", "method": {"name": "r²SCAN", "program": "The DFT code and BoltzTraP2 26.3.1", "known_error": "In our tests on 28 metals, its plasma frequencies missed the measured ones by 13% in the median and were mostly too high, most of all in the magnets Fe and FeSn, at 1.7 and 2.6 times the measured."}, "notes": ["BoltzTraP2 interpolated the bands from 280 irreducible k-points. The sums over the Fermi surface are at 300 K, without spin–orbit coupling, averaged over magnetic domains. The plasma frequency is Drude's, unscreened. All electrons are taken to have one mean free path λ, which isn't calculated. Correlations that make electrons heavier are left out.", "These are the figures of the magnetic order that is given, and can change much with that order.", "The remaining notes are on the crystal's structure and ground state.", "r²SCAN can give a metal moments that are too large, or that the real one lacks, and can choose the wrong order."], "caution": "The crystal's structure or ground state is in some doubt; see the notes after the results.", "values": {"plasma_frequency_eV": 2.03, "rms_fermi_velocity_1e5_m_per_s": 1.61, "resistivity_times_mean_free_path_1e-16_ohm_m2": 20.6}, "structure": {"cell": {"a": 7.05}, "sites": [["Ti", "4a", 0, 0, 0], ["Mn", "16e", 0.6243, 0.6243, 0.6243], ["Sn", "4c", 0.25, 0.25, 0.25]], "relaxed_in": "r²SCAN", "starting_structure": "a calculated one from the Alexandria database"}, "ground_state": {"method": "r²SCAN", "program": "dft", "energy_above_hull_meV_per_atom": 125, "magnetic_order": "antiferromagnetic"}, "notes_on_the_results": {"notes": ["On their own k-mesh, these sums have 0.89 states per eV and atom at the Fermi level.", "The remaining notes are on the crystal's structure and ground state.", "In its magnetic order, a distortion strains the crystal by up to 0.5% and shifts atoms by up to 0.03 Å, which is averaged out in the structure that is given."]}, "run_times": {"this_property": ["r²SCAN single point with band energies, 5 runs (12 atoms, 490 k-points, spin-polarised): from 23 s (bands at 54 k-points) to 75 s (bands at 320 k-points) on 16 vCPUs, summing to 3.8 min.", "BoltzTraP2, band interpolation and Boltzmann transport, 3 runs (12 atoms, 16 bands): from 5 s (54 irreducible k-points) to 5 s (280 irreducible k-points) on 4 vCPUs (AMD EPYC), summing to 15 s.", "Together these used 61 vCPU-minutes."]}}